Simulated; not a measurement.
{"formula": "C2H10N2Nd2O16S4", "space_group": "P-1", "property": "orbital make-up of the electronic states", "method": {"name": "r²SCAN+rVV10, with Löwdin's projections of the states", "program": "our DFT code", "known_error": "In our tests on 61 crystals, our DFT code and VASP agreed within 0.05 eV on a centre and 1 point on a share nine times in ten, but another choice of orbitals often changes a share by 10 to 60% of itself, and typically moves a centre by 0.1 eV, or by 0.3 for an early metal's d and 0.7 for a metal's p."}, "notes": ["Our DFT code projects the states on free atoms' orbitals, made orthogonal by Löwdin's method, and our own script averages over energy, so counts and shares are approximate.", "A shell's centre is the mean energy of the middle 80% of its filled states, over all its element's atoms, and its marks are the means around their 10% and 90% points. Its count includes its share of the bonds, so a formally empty shell has one too.", "What a shell has below the lowest energy that is counted, as in the 2s bands of N, O and F, is left out, so its count can be short.", "Energies are from the valence-band top, and states are counted down to −12 eV. A shell may have gaps between its marks, so its centre is a mean and needn't be a level. Weight in a distant band can pull a mark far out, and the centre too.", "The shares of the highest filled and the lowest empty state are means over any states that are degenerate with them. Those within 0.3 eV can differ, since a flatter band nearby can outweigh that state.", "The rest of the states lies in shells that aren't named, such as most elements' outer s, or in no orbital, as between the atoms. Most metals' empty p shells aren't projected on, so their neighbours' counts and shares take in part of that weight.", "The d shell of Nd is wide enough to take in part of the neighbours' states, so its weight in the filled states can be too high.", "The remaining notes are on the crystal's structure and ground state.", "Nd is calculated as trivalent, with its 4f electrons held in the core, so their moment and levels are left out. Its PAW file is pslibrary's, regenerated with an added f projector that was set by agreement with VASP.", "The gap in r²SCAN+rVV10 is usually too narrow, but the 4f levels that are left out, above all Pr's and Tb's, can really lie inside a wide gap, and make the real one narrower still."], "structure": {"cell": {"a": 5.447, "b": 7.15, "c": 9.681, "alpha": 86.56, "beta": 82.7, "gamma": 80.14}, "sites": [["N", "2i", 0.2188, 0.2656, 0.0085], ["H", "2i", 0.0656, 0.4386, 0.8482], ["H", "2i", 0.0882, 0.1758, 0.0243], ["H", "2i", 0.2624, 0.5414, 0.9429], ["H", "2i", 0.2913, 0.276, 0.1009], ["H", "2i", 0.365, 0.2077, 0.9379], ["Nd", "2i", 0.2062, 0.2214, 0.4597], ["C", "2i", 0.1133, 0.456, 0.952], ["S", "2i", 0.2917, 0.8399, 0.7452], ["S", "2i", 0.2989, 0.7143, 0.3343], ["O", "2i", 0.1006, 0.7381, 0.7034], ["O", "2i", 0.1251, 0.5751, 0.386], ["O", "2i", 0.1547, 0.8974, 0.3935], ["O", "2i", 0.202, 0.9359, 0.8742], ["O", "2i", 0.3391, 0.7303, 0.1839], ["O", "2i", 0.3695, 0.9731, 0.6283], ["O", "2i", 0.4661, 0.3418, 0.6029], ["O", "2i", 0.4707, 0.2968, 0.2418]], "relaxed_in": "r²SCAN+rVV10", "starting_structure": "a measured one from the Crystallography Open Database"}, "values": {"filled_shells": {"N 2p": {"electrons_per_atom": 3.9, "centre_eV": -6.61, "lower_mark_eV": -8.6, "upper_mark_eV": -3.7}, "H 1s": {"electrons_per_atom": 0.5, "centre_eV": -5.61, "lower_mark_eV": -9.1, "upper_mark_eV": -2.2}, "Nd 5d": {"electrons_per_atom": 1.1, "centre_eV": -3.81, "lower_mark_eV": -7.5, "upper_mark_eV": -0.7}, "C 2p": {"electrons_per_atom": 2.9, "centre_eV": -4.44, "lower_mark_eV": -8.0, "upper_mark_eV": -2.1}, "S 3p": {"electrons_per_atom": 1.2, "centre_eV": -5.9, "lower_mark_eV": -6.6, "upper_mark_eV": -3.8}, "O 2p": {"electrons_per_atom": 4.9, "centre_eV": -2.6, "lower_mark_eV": -6.5, "upper_mark_eV": -0.2}}, "shares_within_0.3_eV_of_the_valence_band_top_percent": {"O 2p": 97, "Nd 5d": 1, "the rest": 1}, "shares_within_0.3_eV_of_the_conduction_band_bottom_percent": {"Nd 5d": 83, "O 2p": 7, "S 3p": 3, "the rest": 6}, "shares_of_the_highest_filled_state_percent": {"O 2p": 98, "N 2p": 1, "the rest": 1}, "shares_of_the_lowest_empty_state_percent": {"Nd 5d": 88, "O 2p": 5, "S 3p": 2, "the rest": 5}}, "ground_state": {"method": "r²SCAN+rVV10", "program": "our DFT code", "energy_above_hull_meV_per_atom": 50, "magnetic_order_without_4f_moments": "none"}, "run_times": {"this_property": ["Our DFT code, r²SCAN+rVV10 single point with density of states (36 atoms, 60 k-points, 528-point k-mesh for the density of states): 1.7 min on 16 vCPUs (AMD EPYC)."]}}